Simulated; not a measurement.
{"formula": "Zr5AlSn3", "space_group": "P6_3/mcm", "property": "phonon-limited electrical resistivity", "method": {"name": "Harmonic phonons and their coupling to the electrons by linear response in PBEsol, with spin–orbit coupling, and then the Boltzmann equation, whose result our own script scales to the converged plasma energy", "program": "dft", "known_error": "In our tests on 16 heavy metals it gave 0.6 to 1.3 times the measured resistivities, and typically 0.85 times."}, "notes": ["The mesh of phonons stands for a supercell 12 Å wide. The electrons' smearing of 0.4 eV, with which the phonons were calculated, can hide a weak charge-density wave. For the sums over the Fermi surface, the phonons and their coupling were interpolated onto a much denser mesh.", "The resistivity that is given without an axis is the inverse of the conductivity's mean over directions, the mean free path is a mean too, and the plasma energy a root mean square.", "In our tests on 19 superconductors, which were without spin–orbit coupling, λ in PBEsol missed the value inferred from experiment by a factor of 1.4 on average.", "It's in PBEsol since we don't run r²SCAN's linear response with spin–orbit coupling."], "caution": "Some of these results are doubtful; see the notes after them.", "values": {"resistivity_300K_microohm_cm": 69, "resistivity_by_axis_300K_microohm_cm": {"a": 150, "c": 33}, "resistivity_rise_300K_percent_per_K": 0.36, "resistivity_77K_microohm_cm": 12, "resistivity_of_8nm_wire_along_best_of_three_axes_300K_microohm_cm": 39, "current_weighted_mean_free_path_300K_nm": 3.5, "drude_lifetime_300K_fs": 9.7, "electronic_thermal_conductivity_by_wiedemann_franz_300K_W_per_m_K": 11, "plasma_energy_eV": 2.7, "plasma_energy_by_axis_eV": {"a": 1.8, "c": 3.9}, "root_mean_square_fermi_speed_1e6_m_per_s": 0.29, "states_of_both_spins_at_fermi_level_per_eV_per_atom": 0.68, "electron_phonon_coupling_lambda": 0.43, "transport_electron_phonon_coupling": 0.44, "phonon_energy_below_which_half_of_the_transport_coupling_lies_meV": 15, "phonon_energy_below_which_half_of_the_resistivity_at_77K_lies_meV": 11}, "structure": {"cell": {"a": 8.712, "c": 5.895}, "sites": [["Zr", "4d", "1/3", "2/3", 0], ["Zr", "6g", 0.2692, 0, 0.25], ["Al", "2b", 0, 0, 0], ["Sn", "6g", 0.6141, 0, 0.25]], "relaxed_in": "r²SCAN", "starting_structure": "a measured one from the Crystallography Open Database"}, "ground_state": {"method": "r²SCAN", "program": "dft", "energy_above_hull_meV_per_atom": 0, "magnetic_order": "none"}, "notes_on_the_results": {"notes": ["The values aren't for the structure given, but for the one to which it relaxes again in PBEsol without spin–orbit coupling, where its volume is 2.9% smaller.", "The density of states is averaged over much less than 0.1 eV, and a mean over that range differs from it.", "In μΩ cm, the resistivity is 1207 times the transport coupling, λ_tr, over the square of the plasma energy in eV, times 0.96 for how fully 300 K excites the phonons, and times 0.98 for the rest: the current favours the states that scatter least, and the bands change within kT of the Fermi level. The rise with temperature and the value at 77 K are by Ziman's formula, which at 77 K lay 10 to 80% above the full Boltzmann equation in our tests.", "The wire is a square one along c, the best of three directions at right angles, whose walls scatter every electron diffusely. Wires in other directions may differ: in our two tests on cubic metals, they gave up to 7% more in NiAl, and about twice as much in ReO₃.", "The mean free path isn't scaled to the converged plasma energy, and its convergence with the mesh for the Fermi surface wasn't checked. With an eighth of the points on the mesh for the Fermi surface, the resistivity comes out within 1%, and the wire's differs by 1%. The full mesh's density of states is within 3% of the converged one. The phonons' own mesh wasn't refined."]}, "run_times": {"this_property": ["PBEsol single point, 2 runs (18 atoms): 10 s (36 k-points) and 31 s (324 k-points) on 4 vCPUs (Intel Xeon).", "PBEsol relaxation (18 atoms, 175 k-points, 5 steps): 13 s on 16 vCPUs (AMD EPYC).", "PBEsol+SOC DFPT electron–phonon coupling with its ground state, Boltzmann resistivity and Eliashberg equations (18 atoms, 6×6×6 k-mesh, 2×2×2 q-mesh, 14×14×14 fine k- and q-mesh): 69 min on 60 vCPUs (AMD EPYC).", "Together these used 69 vCPU-hours."]}}